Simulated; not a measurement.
{"material": "amorphous SiO₂/largely crystalline HfO₂ with an oxide layer of 50% V and 50% Y", "family": "dipole layers between amorphous silica and largely crystalline hafnia", "design": {"dopant": "V", "codopant": "Y", "share": 50}, "added_cations_1e14_per_cm2": {"V": 3.63, "Y": 3.63}, "method": "Learned potentials made this structure. NEP89 quenched the two films, and PET-MAD relaxed them, and then, with every mass set to 25 u, melted the middle of the stack at 5000 K, held it at 3200 K for 4.5 ps, cooled it to 1400 K in 9 ps and then to 100 K, and relaxed it. r²SCAN at 500 eV (PAW, Γ point, dipole correction) then relaxed it for up to 12 steps, towards 0.12 eV/Å. Atoms tagged 0 stayed where the potentials put them, and those tagged 2 moved as one body. The undoped stacks' and crystalline oxides' values were calculated beforehand in the DFT code, with the same PAW files. A threshold shift is the vacuum step of a blank, which is the same stack with a layer of HfO₂, less this stack's.", "check_against_measurements": "This method missed its check: for six elements, differences between mean shifts were 0.32 V off, where 0.25 was allowed and predicting no change gives 0.44. That supports a large change's direction, and not its size. The other quantities are unchecked. No measured shift was compared for V. Measured with Y alone, in other stacks: −0.14 V for 0.1 nm of its oxide, and −0.22 V for 0.7 nm (Zheng et al., IEEE Transactions on Electron Devices, 2022).", "limits": "There is no silicon channel, gate metal or fixed charge, and the layer was put at the interface by hand. The potentials have no explicit long-range electrostatics. PET-MAD's energies favour large dipoles more than r²SCAN's do, so it probably exaggerates differences between layers. The slab's free faces can set its gap. The melt's height is fixed by an assumed volume for each oxide, which the added thickness mostly repeats.", "note": "This is one small glass. Its step scatters from glass to glass by 0.6 to 1.2 V, depending on the layer, so only the mean of many is a prediction. A state's shares are as the DFT code divides it among the atoms, and another division would give other shares.", "zero_of_the_shifts": "The blank only adds HfO₂ to HfO₂, which should shift nothing, yet its vacuum step lies 0.26 ± 0.05 V from that of the stack with no layer, for an unknown cause. So the zero of these shifts is unsure by about that much, and those from the blank were mostly more negative than the measured ones. This layer's mean shift is negative from the blank and positive from the stack with no layer, so the calculation doesn't show which way it moves a threshold.", "threshold_shift_of_all_cells_V": {"mean": -0.261, "standard_error": 0.068, "cells": 127, "mean_from_the_stack_with_no_layer": 0.007}, "r2SCAN": {"vacuum_step_hafnia_less_silica_eV": -0.617, "slab_gap_eV": 1.761, "highest_filled_state_shares": {"Si": 0.0, "O": 0.96, "Hf": 0.04, "Y": 0.0, "V": 0.0}, "lowest_empty_state_shares": {"Si": 0.01, "O": 0.23, "Hf": 0.01, "Y": 0.01, "V": 0.74}, "threshold_shift_V": -0.779, "largest_force_left_eV_per_angstrom": 0.089, "dopants": {"V": {"effective_coordination_number": 4.04, "oxygen_bond_angstrom": 1.755, "share_of_its_oxygens_on_Si": 0.35, "share_of_its_oxygens_on_Hf": 0.47}, "Y": {"effective_coordination_number": 4.83, "oxygen_bond_angstrom": 2.228, "share_of_its_oxygens_on_Si": 0.15, "share_of_its_oxygens_on_Hf": 0.75}}, "Si_O_Si_bridges": 44, "oxygens_on_one_Si": 8, "O_O_bonds": 0}, "structure_from_the_learned_potentials": {"cell_angstrom": [10.5, 10.5, 30.0], "elements": "Si O O Si O O O O O O O O O O Si O O O O Si O Si O Si O O O Si O O Si O Si Si O O O O O Si O O Si Si Si Si Si O O O O O O Si Si O O O Si Si Si Si O O O O O O Si Si O O O O Hf O O Hf Hf O O Hf O O O O O Hf Hf O O Hf Hf O O Hf O O O O O Hf O O O Hf Hf Hf O O Hf O O O Hf O O O O O O O O Hf O Hf Hf Hf Hf O O O O O O O O Hf Hf Hf Hf O O O O O Y O V O O Y O O O O O O O V O V Y V O O Y O", "tags": "100111110011010010000000101011011001100100010100000110010011110011111001221221222221111112221121211121212221121212221122112211212111221212221111111111111111111111111111", "positions_angstrom": [[5.411, 5.082, 10.112], [6.033, 1.217, 6.508], [3.886, 8.082, 8.824], [2.993, 3.218, 11.204], [8.334, 1.582, 14.215], [0.904, 6.356, 12.085], [10.112, 0.206, 10.288], [6.875, 4.52, 10.597], [4.447, 2.524, 8.234], [1.002, 2.716, 5.471], [0.723, 1.269, 12.53], [7.825, 2.31, 11.676], [8.086, 0.843, 8.193], [1.43, 7.801, 9.917], [3.244, 1.565, 8.764], [6.092, 9.52, 8.04], [3.484, 1.245, 17.129], [9.304, 9.105, 8.242], [6.905, 5.936, 6.236], [1.547, 9.244, 6.074], [5.449, 5.414, 8.486], [9.769, 4.477, 8.703], [0.288, 3.91, 7.603], [2.596, 6.413, 6.198], [6.347, 0.355, 12.578], [10.462, 9.365, 5.795], [7.701, 10.072, 10.325], [6.982, 0.121, 7.21], [3.215, 2.513, 12.642], [4.222, 4.045, 10.553], [2.14, 1.703, 6.086], [1.578, 3.978, 11.354], [4.676, 6.61, 12.615], [4.805, 9.402, 9.011], [7.857, 9.764, 6.142], [8.961, 3.34, 9.527], [9.268, 9.902, 12.792], [8.753, 5.523, 8.013], [1.642, 5.239, 5.6], [0.045, 10.452, 11.87], [5.622, 3.816, 6.335], [9.032, 7.354, 6.179], [8.516, 5.862, 6.449], [7.158, 1.709, 13.018], [4.952, 2.414, 6.684], [8.664, 8.359, 12.592], [9.152, 8.893, 6.607], [4.192, 6.049, 6.178], [2.104, 0.169, 5.534], [2.278, 7.878, 5.492], [9.487, 4.816, 5.588], [2.756, 1.943, 10.224], [9.53, 7.828, 11.314], [5.515, 5.344, 6.851], [2.284, 7.912, 8.575], [5.197, 9.552, 10.572], [2.138, 6.531, 7.752], [2.01, 1.713, 7.722], [8.875, 10.334, 9.254], [0.674, 7.782, 11.317], [0.359, 5.01, 11.314], [8.228, 3.698, 10.94], [3.814, 0.082, 8.602], [1.738, 9.137, 7.678], [0.111, 5.372, 9.762], [7.101, 8.446, 12.174], [5.119, 6.378, 11.046], [1.106, 9.2, 12.008], [6.561, 9.738, 11.378], [0.465, 4.179, 6.013], [3.65, 2.209, 5.736], [3.594, 5.584, 13.178], [7.261, 10.1, 24.463], [2.013, 3.089, 24.48], [5.316, 4.784, 16.926], [2.013, 10.094, 24.468], [4.456, 6.586, 24.529], [1.401, 8.224, 20.162], [5.885, 3.089, 22.989], [9.7, 3.093, 24.526], [7.26, 3.096, 24.456], [0.64, 10.094, 22.996], [9.702, 6.596, 24.52], [1.969, 6.049, 18.753], [1.741, 8.777, 18.144], [0.156, 9.465, 16.191], [5.815, 2.922, 20.932], [6.836, 9.165, 17.157], [3.22, 7.278, 17.615], [2.013, 6.596, 24.479], [4.456, 3.084, 24.524], [0.642, 3.096, 23.005], [1.89, 4.849, 20.332], [0.738, 3.219, 20.556], [10.025, 4.844, 22.711], [4.584, 1.39, 20.334], [2.049, 8.342, 22.517], [7.172, 8.825, 19.157], [6.271, 8.361, 15.208], [7.958, 0.31, 17.216], [7.297, 8.344, 22.512], [10.347, 7.82, 17.173], [10.024, 8.345, 22.705], [5.882, 6.599, 20.864], [2.052, 4.846, 22.524], [8.555, 8.344, 24.094], [3.305, 1.337, 24.102], [5.312, 8.304, 19.952], [2.717, 1.06, 19.759], [7.299, 4.852, 22.507], [0.74, 1.359, 19.757], [4.456, 10.086, 24.527], [3.632, 3.966, 20.11], [9.702, 10.094, 24.519], [8.552, 1.344, 24.09], [7.296, 1.345, 22.505], [8.675, 2.744, 16.619], [0.515, 10.045, 20.79], [10.024, 1.347, 22.706], [4.769, 1.337, 22.705], [8.924, 1.224, 19.604], [10.005, 8.185, 19.178], [4.774, 4.84, 22.714], [3.305, 8.336, 24.102], [6.19, 2.884, 16.41], [5.485, 4.752, 20.118], [8.552, 4.844, 24.094], [2.01, 10.319, 16.792], [5.886, 10.09, 22.994], [3.679, 1.203, 14.538], [3.36, 7.949, 19.918], [3.894, 3.616, 15.986], [2.049, 1.349, 22.517], [4.772, 8.338, 22.711], [8.223, 4.386, 14.536], [7.262, 6.595, 24.473], [1.302, 3.37, 14.275], [0.643, 6.595, 23.002], [5.891, 6.59, 22.999], [3.308, 4.837, 24.107], [7.517, 2.049, 18.334], [1.337, 0.904, 15.094], [6.611, 4.026, 18.611], [0.811, 6.514, 20.966], [9.397, 4.458, 11.829], [6.105, 6.331, 13.547], [8.733, 9.576, 20.366], [4.296, 8.135, 12.881], [7.607, 3.073, 15.178], [0.628, 1.116, 17.808], [4.048, 6.217, 16.118], [4.513, 9.564, 14.4], [4.726, 5.853, 18.528], [8.377, 7.918, 16.71], [3.165, 8.942, 15.952], [4.987, 8.493, 17.933], [5.625, 0.352, 15.933], [5.376, 10.1, 20.883], [5.791, 1.248, 18.79], [1.891, 1.934, 13.748], [1.261, 6.67, 16.295], [4.549, 1.767, 15.946], [2.51, 5.245, 14.97], [7.105, 6.915, 14.786], [6.818, 5.816, 16.066], [8.653, 7.425, 13.921], [9.682, 0.878, 15.932], [6.238, 2.71, 13.864]]}, "structure_after_r2SCAN": {"cell_angstrom": [10.5, 10.5, 30.0], "elements": "Si O O Si O O O O O O O O O O Si O O O O Si O Si O Si O O O Si O O Si O Si Si O O O O O Si O O Si Si Si Si Si O O O O O O Si Si O O O Si Si Si Si O O O O O O Si Si O O O O Hf O O Hf Hf O O Hf O O O O O Hf Hf O O Hf Hf O O Hf O O O O O Hf O O O Hf Hf Hf O O Hf O O O Hf O O O O O O O O Hf O Hf Hf Hf Hf O O O O O O O O Hf Hf Hf Hf O O O O O Y O V O O Y O O O O O O O V O V Y V O O Y O", "tags": "100111110011010010000000101011011001100100010100000110010011110011111001221221222221111112221121211121212221121212221122112211212111221212221111111111111111111111111111", "positions_angstrom": [[5.433, 5.076, 10.104], [6.033, 1.217, 6.508], [3.886, 8.082, 8.824], [3.001, 3.239, 11.18], [8.345, 1.614, 14.174], [0.91, 6.338, 12.088], [10.126, 0.21, 10.259], [6.885, 4.483, 10.578], [4.447, 2.524, 8.234], [1.002, 2.716, 5.471], [0.743, 1.264, 12.469], [7.839, 2.281, 11.647], [8.086, 0.843, 8.193], [1.445, 7.781, 9.918], [3.244, 1.565, 8.764], [6.092, 9.52, 8.04], [3.45, 1.343, 17.041], [9.304, 9.105, 8.242], [6.905, 5.936, 6.236], [1.547, 9.244, 6.074], [5.449, 5.414, 8.486], [9.769, 4.477, 8.703], [0.288, 3.91, 7.603], [2.596, 6.413, 6.198], [6.372, 0.326, 12.564], [10.462, 9.365, 5.795], [7.716, 10.054, 10.309], [6.982, 0.121, 7.21], [3.219, 2.564, 12.626], [4.225, 4.061, 10.524], [2.14, 1.703, 6.086], [1.572, 3.974, 11.29], [4.711, 6.611, 12.58], [4.805, 9.402, 9.011], [7.857, 9.764, 6.142], [8.978, 3.326, 9.516], [9.268, 9.894, 12.74], [8.753, 5.523, 8.013], [1.642, 5.239, 5.6], [0.054, 10.444, 11.837], [5.622, 3.816, 6.335], [9.032, 7.354, 6.179], [8.516, 5.862, 6.449], [7.169, 1.692, 12.994], [4.952, 2.414, 6.684], [8.678, 8.346, 12.557], [9.152, 8.893, 6.607], [4.192, 6.049, 6.178], [2.104, 0.169, 5.534], [2.278, 7.878, 5.492], [9.487, 4.816, 5.588], [2.776, 1.939, 10.227], [9.545, 7.799, 11.288], [5.515, 5.344, 6.851], [2.284, 7.912, 8.575], [5.208, 9.556, 10.565], [2.138, 6.531, 7.752], [2.01, 1.713, 7.722], [8.882, 10.336, 9.245], [0.685, 7.763, 11.314], [0.354, 5.001, 11.302], [8.238, 3.673, 10.93], [3.814, 0.082, 8.602], [1.738, 9.137, 7.678], [0.091, 5.386, 9.758], [7.119, 8.412, 12.127], [5.184, 6.385, 11.022], [1.109, 9.186, 11.994], [6.579, 9.718, 11.361], [0.465, 4.179, 6.013], [3.65, 2.209, 5.736], [3.609, 5.569, 13.073], [7.12, 10.195, 24.31], [1.872, 3.184, 24.327], [5.259, 4.861, 16.809], [1.873, 10.189, 24.315], [4.316, 6.681, 24.376], [1.325, 8.299, 20.046], [5.745, 3.184, 22.836], [9.56, 3.188, 24.373], [7.12, 3.192, 24.304], [0.5, 10.19, 22.844], [9.562, 6.692, 24.367], [1.834, 6.127, 18.605], [1.678, 8.828, 18.027], [0.146, 9.528, 16.089], [5.71, 3.006, 20.783], [6.796, 9.237, 17.059], [3.148, 7.328, 17.48], [1.872, 6.692, 24.326], [4.316, 3.179, 24.371], [0.502, 3.191, 22.852], [1.767, 4.924, 20.187], [0.618, 3.301, 20.426], [9.885, 4.939, 22.558], [4.486, 1.482, 20.186], [1.909, 8.437, 22.364], [7.092, 8.922, 19.053], [6.251, 8.429, 15.095], [7.892, 0.394, 17.126], [7.157, 8.439, 22.359], [10.328, 7.878, 17.061], [9.883, 8.44, 22.552], [5.762, 6.687, 20.716], [1.912, 4.942, 22.371], [8.415, 8.44, 23.941], [3.164, 1.432, 23.949], [5.221, 8.396, 19.82], [2.618, 1.106, 19.62], [7.158, 4.947, 22.355], [0.645, 1.433, 19.666], [4.315, 10.182, 24.374], [3.509, 4.04, 20.003], [9.562, 10.19, 24.367], [8.412, 1.439, 23.938], [7.155, 1.44, 22.352], [8.655, 2.829, 16.569], [0.419, 10.123, 20.664], [9.884, 1.443, 22.554], [4.629, 1.433, 22.552], [8.845, 1.288, 19.507], [9.94, 8.279, 19.05], [4.634, 4.936, 22.561], [3.164, 8.431, 23.949], [6.163, 2.945, 16.322], [5.374, 4.837, 19.992], [8.412, 4.939, 23.941], [1.978, 10.388, 16.739], [5.746, 10.185, 22.841], [3.627, 1.228, 14.453], [3.28, 7.999, 19.768], [3.881, 3.658, 15.839], [1.908, 1.444, 22.364], [4.632, 8.433, 22.558], [8.103, 4.466, 14.514], [7.122, 6.691, 24.32], [1.247, 3.417, 14.18], [0.503, 6.69, 22.849], [5.751, 6.686, 22.846], [3.167, 4.933, 23.954], [7.448, 2.129, 18.246], [1.315, 0.98, 15.05], [6.529, 4.115, 18.498], [0.705, 6.598, 20.822], [9.402, 4.435, 11.824], [6.114, 6.334, 13.536], [8.652, 9.628, 20.279], [4.312, 8.13, 12.837], [7.574, 3.105, 15.138], [0.568, 1.183, 17.721], [4.004, 6.265, 15.974], [4.462, 9.608, 14.314], [4.584, 5.876, 18.393], [8.349, 8.024, 16.596], [3.128, 9.024, 15.873], [4.945, 8.52, 17.797], [5.578, 0.408, 15.839], [5.246, 10.195, 20.735], [5.71, 1.329, 18.655], [1.87, 1.976, 13.699], [1.259, 6.761, 16.136], [4.509, 1.825, 15.843], [2.45, 5.305, 14.835], [7.105, 6.976, 14.764], [6.805, 5.957, 16.096], [8.674, 7.432, 13.897], [9.658, 0.94, 15.909], [6.216, 2.675, 13.818]]}, "run_times": ["melt and quench of 2 cells with the learned potential PET-MAD, 64 runs (168 atoms): 2,280 to 5,525 s each on 4 vCPUs (AMD EPYC, Intel Xeon).", "r²SCAN relaxation, 128 runs (168 atoms): 89 to 735 s each on 16 vCPUs (AMD EPYC, Intel Xeon).", "HSE06 single point, 4 runs (168 atoms): 454 to 712 s each on 16 vCPUs (AMD EPYC)."]}